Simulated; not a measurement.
{"formula": "GdPt4In", "space_group": "F-43m", "property": "surface energy and work function", "of": {"face": "(1 1 1)", "terminations": ["half a plane of In, with Pt at 0.54 Å beneath it as cut", "half a plane of In, with 3 Pt at 1.64 Å beneath it as cut"]}, "method": {"name": "r²SCAN on a slab", "program": "dft", "known_error": "In our r²SCAN tests on four faces of Fe and Ni, work functions were 0.25 to 1.0 eV too low, and Fe's mean surface energy matched measurement; other magnets' are untested."}, "notes": ["The slab was started in the crystal's magnetic order, and no other was tried at the face.", "The surface stress is rough: in our test on one face of a metal, it went from 0.8 to 1.9 N/m with the mesh and the thickness.", "The moments are sizes, for each element's outermost atoms, however deep those lie. Each is within a sphere whose radius is about 0.4 of its atom's shortest bond, so a change in that bond at the face changes the value by that alone.", "The cut leaves half of one plane on each side, and a face that ends in a whole plane can have very different values.", "The cut breaks 24.0 Pt–In (3.15 Å), 12.0 Gd–Pt (3.15 Å), 12.0 Pt–Pt (2.68 Å) and 8.0 Gd–In (3.29 Å) bonds per nm², for the two new faces together.", "The slab's two sides differ, so its energy and stress are their means, and any pair of numbers is in the order of the terminations.", "The slab is bare and stoichiometric. A learned potential (PET-OMat, with Tb for Gd) chose its cut and starting positions, from which r²SCAN relaxed it, with its middle held. A reconstruction may have been missed, and no other thickness was tried.", "The values leave out spin–orbit coupling.", "The remaining notes are on the crystal's structure and ground state.", "r²SCAN can choose the wrong magnetic order in a metal."], "caution": "The crystal's structure or ground state is in some doubt; see the notes after the results.", "values": {"mean_surface_energy_J_per_m2": 1.41, "work_function_eV": [4.12, 4.52], "mean_tensile_surface_stress_averaged_over_directions_N_per_m": 1.7, "outer_atoms_move_out_from_slab_middle_A": [{"In": -0.01}, {"In": -0.23}], "moment_within_spheres_of_topmost_atoms_μB": [{"Gd": 7.04}, {"Gd": 7.03}], "their_moment_within_spheres_in_the_crystal_μB": [{"Gd": 7.04}, {"Gd": 7.04}]}, "structure": {"cell": {"a": 7.606}, "sites": [["Gd", "4a", 0, 0, 0], ["Pt", "16e", 0.6245, 0.6245, 0.6245], ["In", "4c", 0.25, 0.25, 0.25]], "relaxed_in": "r²SCAN", "starting_structure": "a calculated one from the Materials Project", "slab": {"atoms": 36, "thickness_A": 13.2, "surface_cell": {"a": 5.38, "b": 9.32, "gamma": 90.0}}}, "ground_state": {"method": "r²SCAN", "program": "dft", "energy_above_hull_meV_per_atom": 9, "magnetic_order": "ferromagnetic", "kind_of_order_is_decided_in_this_method": false}, "notes_on_the_results": {"notes": ["Another cut of this face gives 1.42 J/m², as the mean of its two sides.", "The remaining notes are on the crystal's structure and ground state.", "The magnetic order is undecided, since the lowest states are too close to rank with confidence."]}, "run_times": {"this_property": ["The learned potential PET-OMat, first guess at the structure, which DFT may not use (6 atoms): 11 s on 4 vCPUs (AMD EPYC).", "The learned potential PET-OMat, screening and relaxations of candidate slabs, 3 runs (at most 96 atoms): from 75 s (1 face) to 5.5 min (7 faces) on 16 vCPUs (AMD EPYC), summing to 8.3 min.", "r²SCAN relaxation in a fixed cell, 3 runs (spin-polarised, cell with vacuum): from 22 s (18 atoms, 49 k-points, 5 steps) to 4.2 min (48 atoms, 21 k-points, 5 steps) on 16 vCPUs (AMD EPYC), summing to 6.0 min.", "r²SCAN relaxation in a fixed cell, 3 runs (spin-polarised, cell with vacuum): from 7 s (24 atoms, 35 k-points, 5 steps) to 10 s (36 atoms, 28 k-points, 5 steps) on one H100 GPU, summing to 25 s.", "r²SCAN single point, 2 runs (spin-polarised): 1.8 min (18 atoms, 121 k-points, cell with vacuum) and 2.7 min (6 atoms, 1,815 k-points) on 4 vCPUs (Intel Xeon 6975P-C).", "r²SCAN single point, 6 runs (spin-polarised): from 1.8 min (36 atoms, 64 k-points, cell with vacuum) to 6.2 min (48 atoms, 44 k-points, cell with vacuum) on 16 vCPUs, summing to 21 min.", "r²SCAN single point, 3 runs (spin-polarised): from 7 s (6 atoms, 2,200 k-points) to 8 s (12 atoms, 1,152 k-points) on one H100 GPU, summing to 23 s.", "Together these used 9.6 vCPU-hours and 48 s of an H100.", "These runs were for 6 cuts of its faces together."]}}